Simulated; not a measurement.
{"formula": "NaBrF2", "space_group": "P6_3/mmc", "property": "electric field gradients and quadrupole couplings", "method": {"name": "r²SCAN", "program": "dft", "known_error": "In our tests on 74 crystals, 83 quadrupole couplings of various elements lay typically 10% from the measured ones, and within 25% four times in five, though small ones can be far off."}, "notes": ["The gradients are for atoms at rest. Vzz is the tensor's principal value of largest size. A coupling is the size of eQVzz/h, for the isotope's tabulated quadrupole moment Q (Stone, IAEA, INDC(NDS)-0833, 2021).", "The remaining notes are on the crystal's structure and ground state.", "The gap of a halide in r²SCAN is typically 25 to 35% too narrow, by our tests."], "values": {"sites": {"Na": {"Vzz_1e21_V_per_m2": 1.13, "asymmetry": 0.0, "isotope": "23Na", "quadrupole_coupling_size_MHz": 2.85, "highest_NQR_line_MHz": 1.43}, "Br": {"Vzz_1e21_V_per_m2": 159, "asymmetry": 0.0, "Vzz_axis": "along c (towards a neighbouring F)", "isotope": "79Br", "quadrupole_coupling_size_MHz": 1183, "highest_NQR_line_MHz": 592}, "F": {"Vzz_1e21_V_per_m2": 17.9, "asymmetry": 0.0}}}, "structure": {"cell": {"a": 3.767, "c": 11.783}, "sites": [["Na", "2a", 0, 0, 0], ["Br", "2c", "1/3", "2/3", 0.25], ["F", "4f", "1/3", "2/3", 0.0809]], "relaxed_in": "r²SCAN", "starting_structure": "a calculated one from the Alexandria database"}, "ground_state": {"method": "r²SCAN", "program": "dft", "energy_above_hull_meV_per_atom": 39, "magnetic_order": "none"}, "notes_on_the_results": {"notes": ["By Löwdin's projections, Br's p orbital along the axis of Vzz holds 0.67 electrons, and the two across it 1.99 each on average. These counts move charge from anions to cations, so they compare only between sites with like neighbours, and to about 0.03 electron. In our tests such counts followed large changes of a gradient, but not always those of about 10%."]}, "run_times": {"this_property": ["r²SCAN single point with electric field gradients (8 atoms, 400 k-points): 9 s on 4 vCPUs (Intel Xeon).", "r²SCAN single point (8 atoms, 400 k-points): 14 s on 4 vCPUs (Intel Xeon).", "Together these used 92 vCPU-seconds."]}}